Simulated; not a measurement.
{"about": "The threshold displacement energy is the least kinetic energy that one atom of a crystal has to be given for a defect to be left behind. It decides which ions and electrons damage the crystal in plasma etching, ion implantation and electron microscopy, and it depends strongly on the direction of the kick.", "case": "Si, bonded to 4 Si, in Si (diamond structure), kicked in one direction (about 3° off [1 1 0], 37° from pointing at a bonded neighbour)", "series": ["Displacing Si, bonded to 4 Si, in Si (diamond structure), as the kick's direction (indexed in cubic axes) changes", "Displacing an atom A, bonded to 4 A, in crystals A of the diamond structure, with the kick's direction fixed (about 3° off [1 1 0], 37° from pointing at a bonded neighbour), as the crystal changes"], "method": "Born–Oppenheimer molecular dynamics in r²SCAN, in VASP (plane waves to 300 eV, the PAW files Si, one mean-value k-point, no spin, and Gaussian smearing of 0.1 eV), in a cell of 144 atoms at the lattice constants of r²SCAN. One atom of the relaxed crystal is given the kick, and our own velocity Verlet integrator moves the atoms on VASP's forces. Friction on the half of the atoms that lie farthest from the kick stands in for the rest of the crystal. A trajectory ends once every atom is back on a site of its own element, though not necessarily its first one, or once the damage has stopped changing. In this crystal the damage was watched for twice as long as in others, and wasn't relaxed, so it's read from the last, warm frame. Its thresholds may therefore be too low. In a test with a classical potential, 2 of the 18 vacancies that this rule found healed when they were relaxed, and one became a bond defect. In this crystal's own trajectories, some damage healed only after 0.6 to 1.2 ps, but all 16 of the thresholds' pairs that were followed to about 3 ps lasted. The kick is raised in strides of 20%, or more while no atom gets far, and the first stride that leaves damage is halved. Where an atom first went over 1.8 bonds and came back, at under two thirds of the threshold, the kicks 9.5% on either side are tried too.", "limits": "The nuclei are classical and start at rest, with no thermal or zero-point motion, which would blur the threshold. The electrons stay in their lowest state without spin, so excited states and doping play no part. The cell as a whole is neutral, though a vacancy and an interstitial in it can take opposite charges. Damage counts as lasting if it's still there at the end, however small the barrier to its healing, so much of it may not survive at room temperature. A stronger kick doesn't always leave more damage, and a narrow window of damage can be missed between the kicks that were tried, or below them.", "tests_of_the_method": "The cell's size, the friction and the rules for ending a trajectory were tested without DFT, on 180 thresholds in eight classical models of Si, diamond, SiC, GaN, CdTe, quartz and MgO, against longer runs in cells of about 4,000 atoms with no friction, and with the damage relaxed in both. Of the thresholds for any damage, 60% were the same and 86% within 20%, but 8% differed by over a factor of 1.5, and those for a vacancy and an interstitial did about as well. In the same models a search in steps of 9.5% found a lower window of damage in a tenth of the cases, a median 30% lower. The PAW files' errors at short range are from two free atoms' energy in r²SCAN, in VASP at 400 eV, less that with all electrons, in PySCF. Of 24 relaxed vacancy–interstitial pairs that were drawn at random (in Al2O3, AlN, GaAs, Ge, MgO, Si3N4, SiC, SiGe, SiO2), and run for 0.5 ps at about 250 K, 24 lasted. ", "lab_check": "In tetrahedral semiconductors this method passed its check against measurements. It sets r²SCAN's least threshold for a vacancy and an interstitial, over 10 to 16 directions, against one study's least threshold for each atom, as measured by irradiation with electrons: Si in Si, 10.4 against 12.9 eV (−19%, Loferski and Rappaport, Phys. Rev. 111, 432 (1958)); Ge in Ge, 9.52 against 14.5 eV (−34%, Loferski and Rappaport, Phys. Rev. 111, 432 (1958)); C in diamond, 31.1 against 35 eV (−11%, Phys. Rev. B 14, 3690 (1976)); C in SiC (3C), 18 against 21 eV (−14%, Limoge, C. R. Physique 9, 370 (2008)); As in GaAs, 10.4 against 10 eV (+4%, Barry et al., IEEE Trans. Nucl. Sci. 37, 1726 (1990)); P in InP, 10.4 against 8 eV (+30%, Massarani and Bourgoin, Phys. Rev. B 34, 2470 (1986)); Ga in GaN, 23.7 against 19 eV (+25%, IEEE Trans. Nucl. Sci. (2002)). The median error is 19%, against a pass mark of 25%. Of the 13 pairs whose measured values differ by a factor of 1.5 or more, 11 are in the right order, against a mark of 80%, and the error in their log ratios is 32% of those ratios' size, against a mark of 50%. Our rule for an empty site was changed after InP's first results had been seen. That is 7 of the 14 atoms that were planned, and the rest were left out for their cost and their little use in chips. Indium in InP wasn't among them, as its two measurements disagree (3 to 4 eV, and 6.7), but our 10.4 eV is at least 55% over both, and with 6.7 the pairs' order would just miss its mark. Our damage may be among any element and has to last only a picosecond or less, whereas a measurement is put down to one element, and sees only defects that last far longer.", "crystal_in_r²SCAN": {"name": "Si (diamond structure)", "axes_in_which_directions_are_indexed_Å": {"a": [5.44, 0.0, 0.0], "b": [0.0, 5.44, 0.0], "c": [0.0, 0.0, 5.44]}, "volume_per_atom_Å³": 20.12, "masses_Da": {"Si": 28.08}, "shortest_distance_between_the_supercell's_images_Å": 15.9, "the_struck_atom's_bonds_Å": {"Si": [2.36, 2.36, 2.36, 2.36]}, "the_struck_atom's_Bader_charge": 0.0, "mean_Bader_charges": {"Si": 0.0}}, "direction": {"name": "about 3° off [1 1 0], 37° from pointing at a bonded neighbour", "unit_vector": [0.737, 0.675, -0.028], "atoms_near_its_line": [{"element": "Si", "ahead_Å": 0.12, "aside_Å": 2.35}, {"element": "Si", "ahead_Å": 1.88, "aside_Å": 1.42}, {"element": "Si", "ahead_Å": 3.84, "aside_Å": 0.2}, {"element": "Si", "ahead_Å": 3.96, "aside_Å": 2.15}]}, "threshold_displacement_energy_in_r²SCAN": {"for_any_lasting_damage": {"eV": 13.7, "between_eV": [13.1, 14.3]}, "for_a_vacancy_and_an_interstitial": {"eV": 13.7, "between_eV": [13.1, 14.3]}, "about": "Each is the middle of the two kicks that it lies between. The second needs an empty site: one that is left over when as many sites as possible are each given an atom of their own, within 0.8 of their shortest bond, or 0.65 for an atom of another element that has a nearer site. Since this crystal's frames are warm, the atom that started on a site also fills it from within a whole bond, if it's on no other site. The second is usually sought up to three times the first, or 153 eV. The first also counts switched bonds and swapped atoms. Either counts damage among any of the crystal's elements, and not only the struck one."}, "kicks_tried_in_r²SCAN": [{"kick_eV": 6.91, "outcome": "no damage: the crystal healed", "farthest_move_of_the_struck_atom_Å": 1.81, "most_kinetic_energy_of_another_atom_eV": 2.9, "fs": 246, "steps": 69, "drift_in_energy_as_percent_of_the_kick": 0.0}, {"kick_eV": 8.29, "outcome": "no damage: the crystal healed", "farthest_move_of_the_struck_atom_Å": 2.21, "most_kinetic_energy_of_another_atom_eV": 2.1, "fs": 273, "steps": 79, "drift_in_energy_as_percent_of_the_kick": 0.2}, {"kick_eV": 9.95, "outcome": "no damage: the crystal healed", "farthest_move_of_the_struck_atom_Å": 2.6, "most_kinetic_energy_of_another_atom_eV": 2.5, "fs": 298, "steps": 89, "drift_in_energy_as_percent_of_the_kick": -0.2}, {"kick_eV": 11.9, "outcome": "no damage: the crystal healed", "farthest_move_of_the_struck_atom_Å": 3.01, "most_kinetic_energy_of_another_atom_eV": 3.1, "fs": 356, "steps": 111, "drift_in_energy_as_percent_of_the_kick": -0.4}, {"kick_eV": 13.1, "outcome": "no damage: the crystal healed", "farthest_move_of_the_struck_atom_Å": 3.28, "most_kinetic_energy_of_another_atom_eV": 3.9, "fs": 368, "steps": 122, "drift_in_energy_as_percent_of_the_kick": -0.2}, {"kick_eV": 14.3, "outcome": "damage (empty sites: 1 Si; atoms between sites or sharing one: 1 Si)", "farthest_move_of_the_struck_atom_Å": 4.87, "most_kinetic_energy_of_another_atom_eV": 2.9, "fs": 689, "steps": 161, "drift_in_energy_as_percent_of_the_kick": 0.0}], "course_of_the_weakest_damaging_kick_in_r²SCAN": {"kick_eV": 14.3, "columns": ["fs", "the struck atom's distance from its site, Å", "its kinetic energy, eV", "the cell's potential energy, eV"], "rows": [[3.42, 0.34, 13.51, 0.78], [5.78, 0.56, 12.11, 2.13], [8.3, 0.78, 10.17, 3.84], [11.06, 1.0, 8.3, 4.99], [17.31, 1.41, 6.88, 4.45], [25.85, 1.92, 5.25, 6.26], [38.33, 2.5, 3.28, 8.23], [57.59, 3.14, 1.37, 10.81], [85.37, 3.59, 0.17, 12.55]], "highest_potential_energy": {"eV": 12.55, "as_percent_of_the_kick": 88, "fs": 90.3, "the_struck_atom's_distance_from_its_site_Å": 3.63}, "most_kinetic_energy_of_another_atom": {"element": "Si", "eV": 2.92, "fs": 18.9}, "closest_approaches_Å": {"Si–Si": 1.81}, "error_of_the_PAW_files_for_two_free_atoms_that_close_as_percent_of_the_kick": "No two atoms came within the range that was tested."}, "what_it_leaves_in_r²SCAN": {"kick_eV": 14.3, "the_struck_atom_ends": "between sites, 4.7 Å from its start", "empty_sites": [{"element": "Si", "from_the_struck_atom's_site_Å": 2.36}], "atoms_out_of_place": 1, "those_atoms": [{"atom": "the struck Si (number 0)", "moved_Å": 4.72, "nearest_site": "Si", "from_that_site_Å": 2.26, "from_the_nearest_empty_site_or_its_periodic_image_Å": 4.42, "neighbours_Å": [["Si", 2.38], ["Si", 2.47], ["Si", 2.53], ["Si", 2.53], ["Si", 2.62], ["Si", 2.66], ["Si", 2.66]]}], "atoms_that_took_a_like_atom's_site": 1}, "energies_by_method": {"about": "Single points in VASP, without spin, on the r²SCAN structures from the kick of 14.3 eV, each less the perfect cell's energy in the same method. They show how far the methods agree on the energies behind the threshold, and aren't thresholds themselves.", "potential_energy_of_its_highest_frame": {"r²SCAN": {"eV": 12.55}, "PBEsol": {"eV": 10.42, "percent_over_r²SCAN": -17.0}, "RPBE": {"eV": 11.12, "percent_over_r²SCAN": -11.4}, "HSE06": {"eV": 12.99, "percent_over_r²SCAN": 3.5}, "with_other_settings": {"r²SCAN on four k-points": {"eV": 12.49, "percent_over_r²SCAN": -0.5}}, "the_methods_agree_on_its_sign": true}}, "projectiles_from_r²SCAN's_threshold_for_any_damage": {"about": "The least energy with which each could hand a free atom of this element 13.7 eV, in one head-on collision. These aren't a real ion's thresholds: it loses energy on its way in and pushes on several atoms at once, but in a compound can hand on more by way of another element's atom.", "ions_eV": {"H": 102.0, "He": 31.4, "B": 17.1, "F": 14.2, "Ar": 14.1, "As": 17.3, "Xe": 23.6}, "electron_keV": 153.0}, "structures": {"about": "Lengths are in Å, positions are Cartesian, and atoms are counted from 0.", "primitive_cell": {"symbols": ["Si", "Si"], "cell": [[0.0, 2.72, 2.72], [2.72, 0.0, 2.72], [2.72, 2.72, 0.0]], "positions": [[4.0801, 4.0801, 4.0801], [0.0, 0.0, 0.0]]}, "struck_atom_of_the_primitive_cell": 0, "supercell_in_primitive_vectors": [[-5, 2, 2], [-2, 5, -1], [-1, -2, -2]], "struck_atom_of_the_supercell": {"number": 0, "starts_at": [12.24, -17.68, -4.08]}, "supercell_after_the_kick_of_14.3_eV": {"symbols": ["Si", "Si", "Si", "Si", "Si", "Si", "Si", "Si", "Si", "Si", "Si", "Si", "Si", "Si", "Si", "Si", "Si", "Si", "Si", "Si", "Si", "Si", "Si", "Si", "Si", "Si", "Si", "Si", "Si", "Si", "Si", "Si", "Si", "Si", "Si", "Si", "Si", "Si", "Si", "Si", "Si", "Si", "Si", "Si", "Si", "Si", "Si", "Si", "Si", "Si", "Si", "Si", "Si", "Si", "Si", "Si", "Si", "Si", "Si", "Si", "Si", "Si", "Si", "Si", "Si", "Si", "Si", "Si", "Si", "Si", "Si", "Si", "Si", "Si", "Si", "Si", "Si", "Si", "Si", "Si", "Si", "Si", "Si", "Si", "Si", "Si", "Si", "Si", "Si", "Si", "Si", "Si", "Si", "Si", "Si", "Si", "Si", "Si", "Si", "Si", "Si", "Si", "Si", "Si", "Si", "Si", "Si", "Si", "Si", "Si", "Si", "Si", "Si", "Si", "Si", "Si", "Si", "Si", "Si", "Si", "Si", "Si", "Si", "Si", "Si", "Si", "Si", "Si", "Si", "Si", "Si", "Si", "Si", "Si", "Si", "Si", "Si", "Si", "Si", "Si", "Si", "Si", "Si", "Si"], "cell": [[10.8802, -8.1601, -8.1601], [10.8802, -8.1601, 8.1601], [-10.8802, -8.1601, -8.1601]], "positions": [[15.03, -14.87, -6.64], [8.11, -21.77, -8.15], [17.65, -14.91, -1.39], [13.5, -18.86, -5.18], [6.74, -12.22, -9.49], [2.74, -16.33, -13.57], [9.51, -12.22, -6.77], [5.47, -16.32, -10.85], [9.53, -14.94, -4.05], [5.42, -19.03, -8.21], [12.23, -12.16, -4.04], [8.27, -16.35, -8.06], [12.22, -15.14, -1.65], [8.2, -19.05, -5.44], [14.96, -12.23, -1.42], [11.05, -16.29, -5.24], [17.75, -9.47, -1.29], [13.48, -13.64, -5.33], [17.67, -12.21, 1.36], [12.65, -17.14, -3.51], [20.54, -9.53, 1.46], [16.3, -13.61, -2.78], [3.84, -9.43, -9.79], [0.05, -13.62, -13.6], [6.7, -9.49, -6.88], [2.72, -13.59, -10.88], [9.49, -6.81, -6.78], [5.3, -10.94, -10.77], [6.8, -12.22, -4.07], [2.71, -16.32, -8.14], [9.52, -9.51, -4.11], [5.44, -13.64, -8.12], [12.23, -6.85, -4.07], [8.14, -10.86, -8.17], [9.51, -12.21, -1.36], [5.46, -16.33, -5.45], [12.21, -9.49, -1.3], [8.17, -13.6, -5.4], [14.95, -6.81, -1.34], [10.89, -10.85, -5.49], [12.25, -12.35, 1.29], [8.18, -16.35, -2.69], [14.95, -9.52, 1.35], [10.88, -13.54, -2.7], [17.73, -6.81, 1.38], [13.59, -10.79, -2.69], [17.7, -9.54, 4.05], [13.59, -13.72, -0.15], [1.35, -9.52, -6.85], [-2.67, -13.58, -10.93], [4.03, -6.82, -6.81], [0.14, -10.69, -10.94], [4.08, -9.54, -4.11], [0.03, -13.61, -8.16], [6.79, -6.79, -4.09], [2.69, -10.83, -8.23], [9.65, -4.01, -4.08], [5.33, -8.14, -8.31], [6.81, -9.52, -1.38], [2.73, -13.58, -5.46], [9.54, -6.79, -1.36], [5.42, -10.89, -5.47], [12.2, -4.04, -1.39], [8.1, -8.17, -5.46], [6.86, -12.27, 1.36], [2.73, -16.3, -2.71], [9.49, -9.53, 1.43], [5.45, -13.61, -2.73], [12.24, -6.8, 1.38], [8.17, -10.87, -2.72], [14.91, -4.04, 1.31], [10.88, -8.18, -2.72], [12.25, -9.52, 4.07], [8.21, -13.63, -0.01], [14.97, -6.79, 4.06], [10.85, -10.89, 0.05], [17.69, -6.79, 6.8], [13.57, -10.92, 2.67], [-1.36, -6.85, -6.79], [-5.45, -10.88, -10.91], [1.35, -6.82, -4.1], [-2.7, -10.86, -8.14], [4.06, -4.07, -4.11], [-0.01, -8.17, -8.23], [1.36, -9.53, -1.35], [-2.7, -13.58, -5.42], [4.11, -6.76, -1.41], [0.03, -10.87, -5.44], [6.9, -4.01, -1.43], [2.71, -8.19, -5.42], [9.51, -1.39, -1.36], [5.42, -5.44, -5.46], [4.04, -9.65, 1.41], [0.02, -13.58, -2.69], [6.81, -6.84, 1.43], [2.71, -10.87, -2.74], [9.55, -4.08, 1.36], [5.45, -8.18, -2.75], [6.8, -9.62, 4.3], [2.77, -13.58, 0.04], [9.51, -6.78, 4.12], [5.45, -10.92, 0.01], [12.24, -4.09, 4.07], [8.14, -8.15, 0.02], [12.26, -6.77, 6.85], [8.12, -10.88, 2.79], [15.0, -4.1, 6.78], [10.87, -8.15, 2.75], [-1.34, -4.12, -4.08], [-5.42, -8.14, -8.15], [-1.4, -6.83, -1.37], [-5.5, -10.89, -5.46], [1.33, -4.07, -1.44], [-2.71, -8.18, -5.43], [4.1, -1.35, -1.35], [0.0, -5.48, -5.46], [1.23, -6.78, 1.33], [-2.74, -10.84, -2.74], [4.06, -4.09, 1.33], [0.01, -8.18, -2.72], [6.77, -1.36, 1.39], [2.68, -5.4, -2.81], [3.98, -7.02, 4.16], [0.02, -10.93, 0.02], [6.77, -4.07, 4.07], [2.76, -8.18, 0.0], [9.53, -1.38, 4.06], [5.57, -5.41, -0.13], [9.48, -4.08, 6.8], [5.47, -8.31, 2.86], [12.29, -4.0, 9.62], [8.13, -8.09, 5.49], [-1.37, -1.33, -1.34], [-5.43, -5.45, -5.44], [1.44, -1.38, 1.35], [-2.77, -5.41, -2.72], [4.09, 1.34, 1.39], [-0.05, -2.67, -2.76], [4.1, -1.36, 4.1], [-0.04, -5.38, -0.07], [6.81, 1.34, 4.07], [2.73, -2.76, -0.06], [4.05, 4.1, 4.04], [0.03, 0.0, 0.03]]}}, "run_times": ["r²SCAN relaxation of the crystal's own cell in VASP (2 atoms): 25 s on 16 vCPUs (AMD EPYC).", "r²SCAN relaxation in VASP (144 atoms): 186 s on 32 vCPUs (AMD EPYC).", "a leg of a r²SCAN trajectory in VASP, 8 runs (144 atoms): 523 to 3,646 s each on 32 vCPUs (AMD EPYC, Intel Xeon).", "single points in VASP (r²SCAN, PBEsol, RPBE), 2 runs (144 atoms): 115 to 143 s each on 32 vCPUs (Intel Xeon).", "single point in VASP (r²SCAN), 2 runs (144 atoms): 184 to 274 s each on 32 vCPUs (AMD EPYC, Intel Xeon).", "single points in VASP (r²SCAN, HSE06), 2 runs (144 atoms): 1,165 to 1,566 s each on 32 vCPUs (AMD EPYC).", "r²SCAN single point in VASP, with Bader's charges by critic2 (144 atoms): 74 s on 32 vCPUs (AMD EPYC)."]}